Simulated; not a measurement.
{"formula": "CsPbLaO3", "space_group": "P2_1/m", "property": "relaxed structure and formation energy", "method": {"name": "r²SCAN+rVV10", "program": "dft"}, "notes": ["The values with spin–orbit coupling rest on a further run, with no atom moved. All the others leave it out. In our tests on four compounds of Pb, formation energies lay 0.12 eV per atom below measured enthalpies on average without the coupling, and 0.03 below with it.", "The hull is built from a list of measured and predicted phases of these elements, in the same method. Most of those were relaxed by a learned potential and then loosely by DFT, which in a few left the potential's cell as it was.", "Without spin–orbit coupling, which lowers free atoms of Tl, Pb, Bi and Po, the cohesive energy is too high.", "A label such as O1 counts that element's sites, in the structure's order.", "The formation energy is relative to bcc Cs, fcc Pb, double hcp La and O₂ molecules.", "Our list of phases has no other structure of this formula, so none was compared.", "The gap in r²SCAN+rVV10 is typically 20 to 30% too narrow, by our tests.", "With spin–orbit coupling a gap in r²SCAN+rVV10 is usually too narrow, so it needn't be nearer the real one than the gap without."], "caution": "Some of these results are doubtful; see the notes after them.", "values": {"formation_energy_eV_per_atom": -2.33, "energy_above_hull_meV_per_atom": 63, "cohesive_energy_eV_per_atom": 5.11, "band_gap_eV": 3.1, "gap_is_direct": false, "least_direct_gap_eV": 3.12, "density_g_per_cm3": 6.98, "volume_Å3_per_atom": 20.89, "magnetic_order": "none", "formation_energy_with_spin_orbit_eV_per_atom": -2.293, "band_gap_with_spin_orbit_eV": 2.98, "least_direct_gap_with_spin_orbit_eV": 3.0, "dimensions_of_bonding": 3, "is_polar": false, "nearest_neighbours_Å": {"Pb–O": 2.22, "La–O": 2.41, "Cs–O": 3.02}, "neighbours": {"Cs": "6 O at 3.02 to 3.48 Å", "Pb": "5 O (1 at 2.22, 2 at 2.36 and 2 at 2.98 Å) [distorted PbO₃ trigonal pyramid]", "La": "6 O at 2.41 to 2.48 Å [LaO₆ octahedron, angles 79 to 102°]", "O1": "2 Pb at 2.36 Å, 1 La at 2.41 Å and 2 Cs at 3.02 Å", "O2": "3 Pb (1 at 2.22 and 2 at 2.98 Å), 2 La at 2.48 Å and 1 Cs at 3.30 Å", "O3": "3 La (2 at 2.42 and 1 at 2.45 Å) and 3 Cs (2 at 3.16 and 1 at 3.48 Å)"}, "shortest_distances_of_other_pairs_Å": {"Pb–La": 3.57, "La–La": 3.71, "Cs–Cs": 3.72, "Pb–Pb": 3.72, "Cs–Pb": 3.74}, "lowest_mixture_of_other_formulas": [{"formula": "Cs2Pb2O3", "space_group": "I2_13", "share_of_atoms": 0.583, "formation_energy_eV_per_atom": -1.432, "structure_is_from": "the Materials Project"}, {"formula": "La2O3", "space_group": "P-3m1", "share_of_atoms": 0.417, "formation_energy_eV_per_atom": -3.738, "structure_is_from": "the Materials Project"}], "energy_above_that_mixture_meV_per_atom": 63}, "structure": {"cell": {"a": 7.471, "b": 3.722, "c": 9.018, "beta": 89.59}, "sites": [["Cs", "2e", 0.0848, 0.25, 0.1872], ["Pb", "2e", 0.7264, 0.25, 0.4786], ["La", "2e", 0.4242, 0.25, 0.8343], ["O", "2e", 0.1785, 0.25, 0.6631], ["O", "2e", 0.4885, 0.25, 0.3331], ["O", "2e", 0.6704, 0.25, 1.0123]], "relaxed_in": "r²SCAN+rVV10", "before_relaxation": {"source": "a calculated one from the Alexandria database", "space_group": "P2_1/m", "cell": {"a": 7.707, "b": 3.745, "c": 10.309, "beta": 91}, "sites": [["Cs", "2e", 0.1385, 0.25, 0.2115], ["Pb", "2e", 0.7233, 0.25, 0.4182], ["La", "2e", 0.3971, 0.25, 0.8659], ["O", "2e", 0.1649, 0.25, 0.6896], ["O", "2e", 0.513, 0.25, 0.2733], ["O", "2e", 0.663, 0.25, 0.9927]]}}, "notes_on_the_results": {"notes": ["DFT reaches this structure both by itself and after a learned potential has taken the relaxation's first steps. No distortion of lower symmetry was looked for, except any that an order of spins or orbitals brings, so the crystal may be unstable against one.", "The crystal's relaxation moved far from the starting structure.", "Through its 5 O, Pb shares edges with 4 Pb and 3 La, and corners with 2 La. Through its 6 O, La shares edges with 3 Pb and 4 La, and corners with 2 Pb. That count leaves out Cs.", "The crystal's strongest bonds, judged by their lengths, formed layers before its relaxation, and now form a three-dimensional network. A bond that joins them, Cs–Pb, has shortened from 4.37 to 3.82 Å.", "No moments survive from a start with parallel spins.", "The band gap is indirect, from a point near k = (0.5, 0, 0.22) to the zone-boundary point k = (0, 0, 0.5). The least direct gap lies at the zone-boundary point k = (0, 0, 0.5). Here k is in the reciprocal axes of the conventional cell."], "on_the_method": {"known_error": "On compounds with a large volume per atom in our tests, it missed measured formation enthalpies by 0.06 eV per atom and volumes by 1.7% on average. Its competing phases and elements may have used any of our builds. Put on one zero, their energies agreed within 0.13 meV per atom in nine of ten, but about one magnetic run in fifty ended in another state."}}, "run_times": {"relaxation_and_ground_state": ["The learned potential PET-MAD, first guess at the structure, which DFT may not use (12 atoms): 18 s on 4 vCPUs (Intel Xeon).", "r²SCAN+rVV10 single point, 3 runs (12 atoms): from 12 s (30 k-points) to 22 s (30 k-points, spin-polarised) on 4 vCPUs (Intel Xeon), summing to 56 s.", "r²SCAN+rVV10 single point (12 atoms, 150 k-points): 10 s on 16 vCPUs (Intel Xeon).", "r²SCAN+rVV10 relaxation, 3 runs (12 atoms): from 6 s (30 k-points, 2 steps) to 13 s (36 k-points, 8 steps) on 16 vCPUs (Intel Xeon), summing to 31 s.", "r²SCAN+rVV10 single point with band energies, 2 runs (12 atoms, 36 k-points): 9 s (bands at 83 k-points) and 10 s (bands at 55 k-points) on 16 vCPUs (Intel Xeon).", "r²SCAN+rVV10+SOC single point with band energies, 2 runs (12 atoms, 30 k-points): 14 s (bands at 14 k-points) and 19 s (with a search for the band edges over many further k-points) on 16 vCPUs (Intel Xeon).", "Together these used 30 vCPU-minutes."]}}